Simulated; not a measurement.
{"formula": "CaLaFeSnO6", "space_group": "Pc", "property": "magnetic ground state among collinear orders", "method": {"name": "r²SCAN+U (U = 2.5 eV on Fe)", "program": "dft", "known_error": "On oxides and halides with a U in our tests, it told rightly whether a magnet has a net moment or is an antiferromagnet in 158 of 184, missed measured ordered moments by 0.3 μB on average, and gave an order to 10 of 11 that really have none. Its competing phases and elements may have used one too. Put on one zero, their energies agreed within 0.13 meV per atom in nine of ten, but about one magnetic run in fifty ended in another state."}, "notes": ["The moments are spins alone, and a site's is that within a sphere whose radius is about 0.4 of its atom's shortest bond.", "A label such as O1 counts that element's sites, in the structure's order.", "The values with spin–orbit coupling rest on a further run, with no atom moved and the spins started along c. All the others leave it out.", "In our tests on oxides, the gap in r²SCAN with a U missed measured ones by 0.5 eV on average, and was about as often too wide as too narrow."], "caution": "Some of these results are doubtful; see the notes after them.", "values": {"magnetic_order": "antiferromagnetic", "kind_of_order_is_decided_in_this_method": true, "net_moment_μB_per_formula_unit": 0.0, "site_moments_μB": {"Fe": [4.01, -4.01], "O1": [0.08, -0.08], "O2": [0.08, -0.08], "O3": [0.08, -0.08], "O4": [0.09, -0.09], "O5": [0.09, -0.09], "O6": [0.09, -0.09]}, "with_spin_orbit": {"sizes_of_spin_moments_μB": {"Fe": 4.01}}, "without_it_on_the_same_k_points": {"sizes_of_spin_moments_μB": {"Fe": 4.01}}, "list_of_orders": [{"order": "the ground state's order (spins opposed in all of the Fe–Fe pairs at 5.55 Å, half at 5.60 Å and all at 5.66 Å)", "energy_meV_per_magnetic_atom": -20}, {"order": "spins opposed in none of the Fe–Fe pairs at 5.55 Å, all at 5.60 Å and none at 5.66 Å", "energy_meV_per_magnetic_atom": -19.2}, {"order": "spins opposed in none of the Fe–Fe pairs at 5.55 Å, half at 5.60 Å and all at 5.66 Å", "energy_meV_per_magnetic_atom": -16.3}, {"order": "spins opposed in all of the Fe–Fe pairs at 5.55 Å, half at 5.60 Å and none at 5.66 Å", "energy_meV_per_magnetic_atom": -13.1}, {"order": "parallel spins", "energy_meV_per_magnetic_atom": 0}]}, "structure": {"cell": {"a": 5.551, "b": 5.66, "c": 9.651, "beta": 124.93}, "sites": [["Ca", "2a", 0, 0.2006, 0], ["La", "2a", 0.477, 0.2898, 0.4995], ["Fe", "2a", 0.2374, 0.2495, 0.7507], ["Sn", "2a", 0.7356, 0.2498, 0.2487], ["O", "2a", 0.0765, 0.0383, 0.296], ["O", "2a", 0.3889, 0.4566, 0.2002], ["O", "2a", 0.48, 0.0425, 0.7035], ["O", "2a", 0.5799, 0.2753, 0.9974], ["O", "2a", 0.9038, 0.2201, 0.5017], ["O", "2a", 0.9914, 0.4534, 0.7988]], "relaxed_in": "r²SCAN+U (U = 2.5 eV on Fe)", "starting_structure": "a calculated one from the Materials Project"}, "ground_state": {"method": "r²SCAN+U", "program": "dft", "energy_above_hull_meV_per_atom": 30}, "notes_on_the_results": {"notes": ["By their coarse meshes of k-points, the list's energies can be several meV off.", "Spins are opposed in all of the Fe–Fe pairs at 5.55 Å and in half at 5.60 Å. The spins form (110) layers 1.8 Å apart, two up and two down.", "This is the lowest state found from 13 collinear starts. The list's distances and energies, per Fe, are from rougher runs with fewer k-points, on the structure relaxed from parallel spins. With the full k-points, and relaxed only where that promised a gain, this state lies 20 meV per Fe below parallel spins. Relaxing this order promised next to no gain, so its structure is the one to which the parallel start relaxed. The list leaves out further states, from −9.5 up."]}}